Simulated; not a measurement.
{"formula": "TaW3", "space_group": "Fm-3m", "property": "shifts of the vibrations at Γ with pressure", "method": {"name": "harmonic modes at Γ, from force constants by perturbation theory in r²SCAN, in cells with 2% less and more volume, with the shape and atoms relaxed", "program": "The DFT code, with our own scripts for the modes and their slopes", "known_error": "In our only test on a metal, Sb, the slope was nearly twice the measured one, while in 14 insulators without moments, half of 62 measured slopes, all under 10 cm⁻¹ per GPa, were met within 0.4."}, "notes": ["A Grüneisen parameter is −d ln ν/d ln V, and a slope is that times the frequency over the bulk modulus, both at zero pressure and 0 K.", "In our tests, two codes' Grüneisen parameters differed by up to 0.15 for lines above 170 cm⁻¹, and mostly by up to 0.4 for those from 90 to 150, and none under 90 was compared.", "The k-points can move a metal's low modes far: in our tests a denser mesh raised one by half in one metal, and made a large imaginary one real in another.", "The values leave out spin–orbit coupling."], "caution": "Some of these results are doubtful; see the notes after them.", "structure": {"cell": {"a": 6.39}, "sites": [["Ta", "4a", 0, 0, 0], ["W", "4b", 0.5, 0.5, 0.5], ["W", "8c", 0.25, 0.25, 0.25]], "relaxed_in": "r²SCAN", "starting_structure": "an ordered model of a disordered alloy, made by putting other elements into a structure from the Materials Project or the Crystallography Open Database and relaxing it with the learned potential PET-OMat"}, "values": {"highest_mode_slope_cm-1_per_GPa": 1.1, "highest_mode_gruneisen_parameter": 1.61, "least_gruneisen_parameter_of_modes_from_50_cm-1": 1.61, "modes": [{"frequency_cm-1": 177, "symmetry": "T2g", "allowed_in": "Raman", "gruneisen_parameter": 1.78, "slope_cm-1_per_GPa": 1.1, "kinetic_energy_and_motion": "W 100%"}, {"frequency_cm-1": 178, "symmetry": "T1u", "allowed_in": "infrared", "gruneisen_parameter": 1.81, "slope_cm-1_per_GPa": 1.1, "kinetic_energy_and_motion": "W 69%, Ta 31%"}, {"frequency_cm-1": 208, "symmetry": "T1u", "allowed_in": "infrared", "gruneisen_parameter": 1.61, "slope_cm-1_per_GPa": 1.1, "kinetic_energy_and_motion": "W 56%, Ta 44%"}], "bulk_modulus_GPa": 291}, "ground_state": {"method": "r²SCAN", "program": "dft", "energy_above_hull_meV_per_atom": 6, "magnetic_order": "none"}, "notes_on_the_results": {"notes": ["If it's really a metal, free electrons largely hide the infrared lines.", "A separate calculation of its harmonic spectrum, by frozen waves, found no imaginary mode at its own wavevectors."]}, "run_times": {"this_property": ["r²SCAN relaxation in a fixed cell, 3 runs (4 atoms, 15×15×15 k-mesh, 1 step): 8 to 9 s each on 4 vCPUs (AMD EPYC), summing to 26 s.", "r²SCAN DFPT Γ-point phonons with their ground state, 3 runs (4 atoms, 15×15×15 k-mesh): 96 s to 1.8 min each on 16 vCPUs (AMD EPYC), summing to 5.0 min.", "Together these used 82 vCPU-minutes."]}}